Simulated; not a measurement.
{"formula": "Li3Ni2SbO6", "space_group": "C2/m", "property": "orbital make-up of the electronic states", "method": {"name": "r²SCAN+U (U = 2.4 eV on Ni), with Löwdin's projections of the states", "program": "our DFT code", "known_error": "In our tests on eleven compounds of Cr to Ni, VASP's U, which acts on other orbitals than our DFT code's, gave the d states 1 to 9 points more of the valence edge, in one made the lowest empty state another band's, and moved the d states' centre up by up to 0.4 eV and the anion's p down by up to 0.6 in the five where those were compared, while another choice of orbitals often changes a share by 10 to 60% of itself."}, "notes": ["Our DFT code projects the states on free atoms' orbitals, made orthogonal by Löwdin's method, and our own script averages over energy, so counts and shares are approximate.", "A shell's centre is the mean energy of the middle 80% of its filled states, over all its element's atoms, and its marks are the means around their 10% and 90% points. Its count includes its share of the bonds, so a formally empty shell has one too.", "What a shell has below the lowest energy that is counted, as in the 2s bands of N, O and F, is left out, so its count can be short.", "Energies are from the valence-band top, and states are counted down to −12 eV, or −17 for Sb 5s. A shell may have gaps between its marks, so its centre is a mean and needn't be a level. Weight in a distant band can pull a mark far out, and the centre too.", "The U lowers the filled states of the shell that it acts on and raises the empty ones, so these figures depend on its size.", "The shares of the highest filled and the lowest empty state are means over any states that are degenerate with them. Those within 0.3 eV can differ, since a flatter band nearby can outweigh that state.", "These states are calculated without spin–orbit coupling, which would split Sb 5p.", "The remaining notes are on the crystal's structure and ground state.", "In our tests on oxides of divalent Mn or Ni, the gap in r²SCAN with a U was mostly too narrow, by up to 1.8 eV.", "r²SCAN+U can choose the wrong magnetic order, or give one to a crystal that really has none."], "caution": "Some of these results are doubtful; see the notes after them.", "values": {"filled_shells": {"Ni 3d": {"electrons_per_atom": 8.2, "centre_eV": -2.43, "lower_mark_eV": -5.0, "upper_mark_eV": -0.7}, "Sb 5s": {"electrons_per_atom": 0.7, "centre_eV": -8.03, "lower_mark_eV": -8.2, "upper_mark_eV": -6.0}, "Sb 5p": {"electrons_per_atom": 1.1, "centre_eV": -5.02, "lower_mark_eV": -5.7, "upper_mark_eV": -2.6}, "O 2p": {"electrons_per_atom": 5.2, "centre_eV": -2.77, "lower_mark_eV": -5.4, "upper_mark_eV": -0.6}}, "shares_within_0.3_eV_of_the_valence_band_top_percent": {"O 2p": 70, "Ni 3d": 27, "the rest": 2}, "shares_within_0.3_eV_of_the_conduction_band_bottom_percent": {"O 2p": 25, "Sb 5s": 18, "Ni 3d": 2, "the rest": 55}, "shares_of_the_highest_filled_state_percent": {"O 2p": 74, "Ni 3d": 24, "the rest": 2}, "shares_of_the_lowest_empty_state_percent": {"O 2p": 21, "Sb 5s": 17, "Ni 3d": 1, "the rest": 61}}, "structure": {"cell": {"a": 5.181, "b": 8.964, "c": 5.135, "beta": 109.74}, "sites": [["Li", "2a", 0, 0, 0], ["Li", "4g", 0, 0.3248, 0], ["Ni", "4h", 0, 0.1664, 0.5], ["Sb", "2d", 0, 0.5, 0.5], ["O", "4i", 0.2578, 0, 0.7287], ["O", "8j", 0.237, 0.3404, 0.7333]], "relaxed_in": "r²SCAN+U (U = 2.4 eV on Ni)", "starting_structure": "a measured one from the Crystallography Open Database"}, "ground_state": {"method": "r²SCAN+U", "program": "our DFT code", "energy_above_hull_meV_per_atom": 0, "magnetic_order": "antiferromagnetic"}, "notes_on_the_results": {"notes": ["The rest of the states lies in shells that aren't named, such as most elements' outer s, or in no orbital, as between the atoms. At the conduction-band bottom it is so large that the named shells are a poor description. Most metals' empty p shells aren't projected on, so their neighbours' counts and shares take in part of that weight.", "The remaining notes are on the crystal's structure and ground state.", "Learned potentials relaxed some other structures of this formula and put them higher, and DFT didn't calculate them, so one may still be lower."]}, "run_times": {"this_property": ["Our DFT code, r²SCAN+U single point with density of states (24 atoms, 75 k-points, 924-point k-mesh for the density of states, spin-polarised): 2.4 min on 16 vCPUs (AMD EPYC)."]}}